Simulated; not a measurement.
{"formula": "La2Zn2O5", "space_group": "Pnma", "property": "point defect", "of": {"defect": "interstitial Zn"}, "method": {"name": "HSE06 supercell at one k-point, with the atoms held where r²SCAN left them after a search in PBEsol, and corrected for its size", "program": "VASP 6.6.1, with our DFT code for the band gap and the permittivities, and pydefect 0.10.1 for the correction"}, "notes": ["Charges from +2 to 0 were calculated, in a supercell of 144 atoms whose images lie 11.4 Å apart. There, at one mean-value k-point, away from Γ, VASP relaxed seven defect structures with PBEsol, and then, with r²SCAN, the best at each charge that the defect held. A relaxation stops, often at its first step in the second functional, once it is predicted to gain under 4 meV more in the first or 8 meV in the second, and that gain is counted. One that runs out of steps may have up to 50 meV left. The size correction (after Kumagai and Oba) uses a static permittivity of 23 to 27 by axis.", "Only its likeliest places were calculated, so a lower one may have been missed. Only the nearest neighbours are listed, so longer bonds may be left out.", "The remaining notes are on the crystal's structure and ground state.", "The gap of an oxide of Zn, Cd, In or tetravalent Sn in r²SCAN is often half the real one."], "caution": "Some of these results are doubtful; see the notes after them.", "values": {"host_band_gap_eV": 3.4, "stable_charges": [2, 0], "further_charges_may_be_stable": true, "transition_levels": [{"charges": "+2/0", "above_valence_band_eV": 2.38, "below_conduction_band_eV": 1.02}]}, "structure": {"cell": {"a": 5.545, "b": 15.868, "c": 5.682}, "sites": [["La", "8d", 0.0288, 0.1133, 0.4882], ["Zn", "4a", 0, 0, 0], ["Zn", "4c", 0.0439, 0.25, 0.9487], ["O", "4c", 0.399, 0.25, 0.8775], ["O", "8d", 0.0353, 0.6415, 0.9189], ["O", "8d", 0.2143, 0.5174, 0.2878]], "relaxed_in": "r²SCAN", "starting_structure": "a calculated one from the Alexandria database"}, "ground_state": {"method": "r²SCAN", "program": "our DFT code", "energy_above_hull_meV_per_atom": 52, "magnetic_order": "none"}, "notes_on_the_results": {"notes": ["VASP then ran HSE06 on four of the defect's structures and on the perfect cell, with the atoms held. Those are the states that were stable in r²SCAN or might become so, and the hybrid hasn't tested any other charge. The valence-band top is the perfect cell's highest level, moved by r²SCAN's step from its k-point to the true top, and the gap of 3.4 eV is HSE06's by our DFT code.", "As the Fermi level rises through the gap, the defect's charge goes from +2 to 0. (+2/0) lies 2.38 eV above the valence-band top and 1.02 eV below the conduction-band bottom. It takes more than one electron at once (negative U), and there the charge +1 lies 0.37 eV higher. No negative state was found to be stable in the gap.", "Counting from the valence-band top, the study from r²SCAN's energies, in the same gap, has (+2/0) at 2.29 eV.", "At a charge of +2, it has 5 O at 2.05 to 2.18 Å and 1 Zn at 2.43 Å. At a charge of 0, it has 3 O at 2.07 to 2.35 Å and 2 Zn at 2.40 to 2.44 Å.", "No run was made at a negative charge, since the search stops where PBEsol shows no level of the defect's own for more electrons, so such a state isn't ruled out.", "HSE06 often makes so wide a gap too narrow, by a few tenths of an eV or, in the widest, by over 2 eV, so levels may lie further from one edge or both than is given, and one just inside the true gap may be missed."], "on_the_method": {"known_error": "This sort of defect wasn't checked systematically, but donors' levels deeper than 0.1 eV were 0.3 eV from measured ones on average, and anion vacancies' 0.5 eV."}}, "run_times": {"this_property": ["Our DFT code, r²SCAN single point (36 atoms, 18 k-points): 64 s on 4 vCPUs (AMD EPYC 7R43).", "Our DFT code, HSE06 single point (36 atoms, 18 k-points): 6.5 min on 16 vCPUs (AMD EPYC).", "Our DFT code, r²SCAN single point with band energies (36 atoms, 36 k-points, bands at 4 k-points): 33 s on 4 vCPUs (Intel Xeon 6975P-C).", "Our DFT code, r²SCAN DFPT Γ-point phonons, permittivity and Born charges with their ground state (36 atoms, 32 k-points, further k-points of its own for the field's response): 10 s on one H100 GPU.", "pydefect, finite-size charge corrections, 15 runs: 2 to 19 s each on 4 vCPUs, summing to 63 s.", "Its runs, timed or not, include those on the perfect crystal, and the semilocal search for the defect's structures."]}}